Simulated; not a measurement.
{"formula": "RbCrP2O5S2", "space_group": "C2", "property": "relaxed structure and formation energy", "method": {"name": "r²SCAN", "program": "dft", "known_error": "On oxides and halides in our tests, it missed measured formation enthalpies by 0.07 eV per atom and volumes by 1% on average. Its competing phases and elements may have used any of our builds. Put on one zero, their energies agreed within 0.13 meV per atom in nine of ten, but about one magnetic run in fifty ended in another state."}, "notes": ["The hull is built from a list of measured and predicted phases of these elements, in the same method. Most of those were relaxed by a learned potential and then loosely by DFT, which in a few left the potential's cell as it was.", "In our tests the cohesive energies of 22 transition metals missed by 0.4 eV per atom on average, and a compound carries its elements' errors in proportion.", "A label such as O1 counts that element's sites, in the structure's order.", "Our list of phases has no other structure of this formula, so none was compared.", "r²SCAN can choose the wrong magnetic order, or give one to a crystal that really has none."], "caution": "Some of these results are doubtful; see the notes after them.", "structure": {"cell": {"a": 7.35, "b": 8.738, "c": 6.606, "beta": 97.34}, "sites": [["Rb", "2a", 0, 0, 0], ["Cr", "2b", 0, 0.6317, 0.5], ["P", "4c", 0.1988, 0.3065, 0.5666], ["O", "2b", 0, 0.2294, 0.5], ["O", "4c", 0.1654, 0.4696, 0.6317], ["O", "4c", 0.1873, 0.7885, 0.6093], ["S", "4c", 0.1709, 0.6741, 0.2115]], "relaxed_in": "r²SCAN", "before_relaxation": {"source": "a calculated one from the Open Quantum Materials Database", "space_group": "C2", "cell": {"a": 7.441, "b": 8.715, "c": 5.761, "beta": 93.88}, "sites": [["Rb", "2a", 0, 0, 0], ["Cr", "2b", 0, 0.6494, 0.5], ["P", "4c", 0.1932, 0.3212, 0.5778], ["O", "2b", 0, 0.2402, 0.5], ["O", "4c", 0.1531, 0.4836, 0.6595], ["O", "4c", 0.1836, 0.8099, 0.6253], ["S", "4c", 0.1853, 0.6874, 0.1752]]}}, "values": {"formation_energy_eV_per_atom": -1.941, "energy_above_hull_meV_per_atom": 46, "cohesive_energy_eV_per_atom": 4.77, "band_gap_eV": 2.6, "gap_is_direct": false, "least_direct_gap_eV": 2.64, "density_g_per_cm3": 2.71, "volume_Å3_per_atom": 19.13, "magnetic_order": "ferromagnetic", "kind_of_order_is_decided_in_this_method": false, "net_moment_μB_per_formula_unit": 3.0, "dimensions_of_bonding": 3, "is_polar": true, "nearest_neighbours_Å": {"P–O": 1.52, "Cr–O": 1.99, "P–S": 2.01, "Rb–O": 3.24}, "neighbours": {"Rb": "6 O (2 at 3.24, 2 at 3.59 and 2 at 3.86 Å) and 4 S (2 at 3.31 and 2 at 3.35 Å) [2 more O at 4.10 Å]", "Cr": "4 O (2 at 1.99 and 2 at 2.01 Å) and 2 S at 2.44 Å [CrO₄S₂ octahedron, angles 77 to 96°]", "P": "3 O (2 at 1.52 and 1 at 1.62 Å) and 1 S at 2.01 Å", "O1": "2 P at 1.62 Å (131° apart) and 2 Rb at 3.86 Å", "O2 and O3": "1 P at 1.52 Å, 1 Cr at 1.99 to 2.01 Å (P–O–Cr 102 to 131°) and 1 Rb at 3.24 to 3.59 Å", "S": "1 P at 2.01 Å, 1 Cr at 2.44 Å (P–S–Cr 76°) and 2 Rb at 3.31 and 3.35 Å"}, "shortest_distances_of_other_pairs_Å": {"Rb–P": 3.79}, "lowest_mixture_of_other_formulas": [{"formula": "RbCrP2O7", "space_group": "P2_1/c", "share_of_atoms": 0.714, "formation_energy_eV_per_atom": -2.49, "structure_is_from": "the Materials Project"}, {"formula": "RbCrP2S7", "space_group": "C2", "share_of_atoms": 0.286, "formation_energy_eV_per_atom": -0.73, "structure_is_from": "OQMD"}], "energy_above_that_mixture_meV_per_atom": 46}, "notes_on_the_results": {"notes": ["DFT reaches this structure both by itself and after a learned potential has taken the relaxation's first steps. No distortion of lower symmetry was looked for, except any that an order of spins or orbitals brings, so the crystal may be unstable against one.", "Another state ties with parallel spins, which are shown by convention.", "Through its 4 O and 2 S, Cr shares edges with 2 P, and corners with 2 P. Through its 3 O and 1 S, P shares an edge with 1 Cr, and corners with 1 Cr and 1 P (P–O–P 131°). That count leaves out Rb.", "The formation energy is relative to bcc Rb, antiferromagnetic bcc Cr, black P (measured enthalpies usually start from red P or else from white P, which lies higher), O₂ molecules and orthorhombic S₈.", "The magnetic order is undecided, since the lowest states are too close to rank with confidence.", "The gap depends on the order: in r²SCAN and on the same k-points, another state, with opposed spins and no net moment, has a gap that is 0.06 eV wider.", "The band gap is indirect, from a point near k = (0.35, 0, 0.17) to a point near k = (0.58, 0, −0.42). Both edges of the gap belong to the majority spin. The least direct gap within one spin lies at a point near k = (0.47, 0, −0.4). Here k is in the reciprocal axes of the conventional cell.", "Without a U, the gap in r²SCAN of a compound with moments on an open d shell can be several times too narrow."]}, "run_times": {"relaxation_and_ground_state": ["The learned potential PET-OMat, first guess at the structure, which DFT may not use (11 atoms): 10 s on 4 vCPUs (AMD EPYC).", "r²SCAN single point, 11 runs: from 11 s (11 atoms, 45 k-points, light settings) to 28 s (22 atoms, 24 k-points, spin-polarised, light settings) on 4 vCPUs (Intel Xeon), summing to 3.9 min.", "r²SCAN single point, 12 runs (spin-polarised): from 5 s (22 atoms, 24 k-points, light settings) to 31 s (44 atoms, 12 k-points, light settings) on 16 vCPUs, summing to 3.1 min.", "r²SCAN relaxation, 3 runs (11 atoms, spin-polarised): from 7 s (45 k-points, 8 steps) to 22 s (36 k-points, 8 steps) on 16 vCPUs, summing to 38 s.", "r²SCAN single point with band energies, 3 runs (11 atoms, 196 k-points, spin-polarised): from 25 s (bands at 30 k-points) to 39 s (bands at 38 k-points) on 16 vCPUs (Intel Xeon), summing to 90 s.", "Together these used 1.7 vCPU-hours."]}}